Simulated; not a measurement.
{"formula": "LiHo3Ge2O8F2", "space_group": "C2/c", "property": "lattice thermal conductivity", "of": {"temperature_K": 600}, "method": {"name": "the phonons' Boltzmann equation with three-phonon, four-phonon and isotope scattering, and wave-like tunnelling between branches, on forces from r²SCAN", "program": "Our DFT code, phono3py 4.13 and FourPhonon 1.3, with our own scripts for the force constants", "known_error": "In our test of r²SCAN near 300 K on 7 crystals with such strongly damped phonons, it was typically a factor of 1.4 from the measured value, and mostly too low."}, "notes": ["The conductivity is a mean over directions, for the perfect lattice as it is at 0 K, whether or not that survives to this temperature.", "The force constants were fitted to the forces in 70 randomly displaced supercells, with Born charges found by perturbation theory in our DFT code with r²SCAN.", "The strongest bonds set the cubic forces' share, which says little of a loosely held atom.", "The carriers' medians are weighted by the heat that each mode carries, and that of the free path needn't be the product of the other two. These medians follow whichever modes still carry the heat, so more scattering can raise them.", "Branches are counted from the lowest at each wavevector.", "The phonons' mesh has 162 wavevectors, and a listed mode's share of the heat is that of all its equivalent wavevectors together. The modes nearest Γ also stand for the longer waves that the mesh misses, so their shares, and those of the lowest frequencies, depend on the mesh.", "Tunnelling between branches is in the conductivity, and is left out of the shares of the heat and of the medians.", "The 4f levels of Ho, which scatter phonons and hold heat in a real crystal, are left out.", "An element's sites are numbered in the order in which the structure lists them.", "Wavevectors q are in the reciprocal axes of the conventional cell.", "Our tests of these vibrations against measurement had no crystal with a partly filled 4f shell in the core.", "The remaining notes are on the crystal's structure and ground state.", "Ho is calculated as trivalent, with its 4f electrons held in the core, so their moment and levels are left out. Its PAW file is pslibrary's, regenerated with an added f projector that was set by agreement with VASP.", "The gap in r²SCAN is usually too narrow, but the 4f levels that are left out, above all Pr's and Tb's, can really lie inside a wide gap, and make the real one narrower still."], "caution": "Some of these results are doubtful; see the notes after them.", "structure": {"cell": {"a": 17.533, "b": 5.04, "c": 11.574, "beta": 130.71}, "sites": [["Li", "4c", 0.25, 0.25, 0], ["Ho", "4e", 0, 0.7104, 0.25], ["Ho", "8f", 0.1212, 0.2939, 0.1496], ["Ge", "8f", 0.1455, 0.2645, 0.4901], ["O", "8f", 0.0329, 0.4229, 0.4283], ["O", "8f", 0.1321, 0.0796, 0.9756], ["O", "8f", 0.1556, 0.4313, 0.3665], ["O", "8f", 0.2285, 0.4055, 0.6712], ["F", "8f", 0.0701, 0.0929, 0.6676]], "relaxed_in": "r²SCAN", "starting_structure": "a measured one from the Crystallography Open Database"}, "values": {"conductivity_W_per_m_K": 1.6, "conductivity_by_axis_W_per_m_K": {"a": 1.6, "b": 1.6, "c": 1.7}, "isotopically_pure_conductivity_W_per_m_K": 1.6, "conductivity_in_100_nm_grains_W_per_m_K": 1.4, "conductivity_by_axis_within_one_100_nm_grain_W_per_m_K": {"a": 1.4, "b": 1.4, "c": 1.5}, "frequency_below_which_heat_is_carried_in_100_nm_grains_cm-1": {"50%": 52, "90%": 220}, "percent_of_heat_by_the_lowest_three_branches_in_100_nm_grains": 73, "lattice_thermal_diffusivity_mm2_per_s": 0.51, "isochoric_heat_capacity_MJ_per_m3_K": 3.17, "heat_carriers": {"median_free_path_nm": 15, "median_speed_km_per_s": 2.8, "median_lifetime_ps": 5.3, "percent_of_heat_capacity_that_carries_half_the_heat": 0.37}, "frequency_below_which_heat_is_carried_cm-1": {"50%": 48, "90%": 183}, "percent_of_heat_by_frequency_cm-1": {"0 to 50": 53, "50 to 100": 32, "100 to 150": 4, "150 to 200": 2, "200 to 250": 2, "250 to 300": 1, "300 to 350": 1, "350 to 400": 0, "over 400": 5}, "percent_of_heat_by_branch": {"1": 26, "2": 30, "3": 22, "4": 3, "5": 2, "6": 1, "7 to 96": 17}, "modes_that_carry_the_most_heat": [{"branch": 3, "at": "q = (0, 1/9, 0)", "equivalent_wavevectors": 2, "frequency_cm-1": 39, "speed_km_per_s": 5.1, "lifetime_ps": 10, "percent_of_heat": 5.3}, {"branch": 3, "at": "q = (1/3, 0, −1/3)", "equivalent_wavevectors": 2, "frequency_cm-1": 52, "speed_km_per_s": 5.1, "lifetime_ps": 5.5, "percent_of_heat": 4.3}, {"branch": 2, "at": "q = (1/3, 1/9, 0)", "equivalent_wavevectors": 4, "frequency_cm-1": 35, "speed_km_per_s": 2.9, "lifetime_ps": 12, "percent_of_heat": 4.0}, {"branch": 1, "at": "q = (1/3, 0, 0)", "equivalent_wavevectors": 2, "frequency_cm-1": 24, "speed_km_per_s": 2.9, "lifetime_ps": 18, "percent_of_heat": 3.7}, {"branch": 2, "at": "q = (1/3, 1/9, −1/3)", "equivalent_wavevectors": 4, "frequency_cm-1": 36, "speed_km_per_s": 2.8, "lifetime_ps": 9.5, "percent_of_heat": 3.3}, {"branch": 3, "at": "q = (1/3, 0, 0)", "equivalent_wavevectors": 2, "frequency_cm-1": 42, "speed_km_per_s": 4.7, "lifetime_ps": 5.9, "percent_of_heat": 3.1}, {"branch": 1, "at": "q = (1/3, 1/9, 0)", "equivalent_wavevectors": 4, "frequency_cm-1": 33, "speed_km_per_s": 2.9, "lifetime_ps": 9.3, "percent_of_heat": 3.0}, {"branch": 2, "at": "q = (1/3, 0, −1/3)", "equivalent_wavevectors": 2, "frequency_cm-1": 31, "speed_km_per_s": 3.1, "lifetime_ps": 9.4, "percent_of_heat": 2.8}], "heat_capacity_weighted_anharmonic_linewidth_percent_of_frequency": 6.8, "cubic_forces_at_classical_thermal_displacements_percent_of_harmonic": 21, "four_phonon_percent_of_heat_carrying_phonons_scattering": 15, "tunnelling_percent_of_conductivity": 39}, "ground_state": {"method": "r²SCAN", "program": "our DFT code", "energy_above_hull_meV_per_atom": 7, "magnetic_order_without_4f_moments": "none"}, "notes_on_the_results": {"notes": ["The conductivity would be 12% higher without four-phonon scattering, and unchanged in the relaxation-time approximation.", "Our own correction for the longest sound waves, which phono3py's mesh samples poorly, gives 13% of the conductivity.", "The grains' walls are taken to scatter every phonon. The conductivity in grains includes 0.62 W/(m K) of tunnelling, which was calculated again with the walls' scattering added to the modes' widths. The values by axis within one grain include tunnelling.", "Tunnelling isn't calculated again for the mean values without four-phonon scattering and with one isotope of each element, but is held at 0.62 W/(m K).", "By the fitted force constants, the lowest optical mode at Γ is 84 cm⁻¹, with 64% of its kinetic energy on Ho (63% on Ho2), 15% on F and 12% on O; and the lowest mode of the waves that double the cell, at q = (1, 0, 1/2), is 55 cm⁻¹, with 66% of its kinetic energy on Ho (40% on Ho2 and 26% on Ho1), 15% on Ge and 13% on O. A mode can be low because its atoms are heavy, so these shares needn't show which atom is held most loosely.", "At 600 K its phonons are strongly damped. Heat then also shifts their frequencies, which is left out, and can change the value by a third or more.", "A separate calculation of its harmonic spectrum, by frozen waves, found no imaginary mode at its own wavevectors."]}, "run_times": {"this_property": ["Drawing of randomly displaced supercells: 4 s on 4 vCPUs (AMD EPYC).", "Our DFT code, r²SCAN single point, 74 runs: from 10 s (96 atoms, 3 k-points) to 74 s (160 atoms, 2×2×2 k-mesh) on 16 vCPUs (AMD EPYC), summing to 34 min.", "Our DFT code, r²SCAN DFPT permittivity and Born charges with their ground state (32 atoms, 24 k-points, 24-point k-mesh for the field's response in a reduced basis): 3.9 min on 16 vCPUs (AMD EPYC).", "phono3py and FourPhonon, phonon Boltzmann transport with three-phonon scattering and randomly sampled four-phonon processes, after a fit of force constants to given forces (32 atoms, 162 three-phonon q-points): 13 min on 16 vCPUs (AMD EPYC).", "Together these used 14 vCPU-hours."]}}